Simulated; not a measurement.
{"formula": "Ba3SnP3", "space_group": "P2_1/c", "property": "point defect", "of": {"defect": "P vacancy", "site": ["P", "4e", 0.3407, 0.0314, 0.0806]}, "method": {"name": "DD-RSH-CAM supercell at one k-point, with the atoms held where r²SCAN+rVV10 left them after a search in PBEsol, and corrected for its size", "program": "VASP 6.6.1, with our DFT code for the band gap and the permittivities, and pydefect 0.10.1 for the correction"}, "notes": ["The exact exchange is cut off at 7.5 Å, the radius of a sphere of the supercell's volume, but the nearest images lie only 9.5 Å apart. A bond's or an ion's electrons spread over an Å or two, so they partly exchange with their own copies, which lowers the valence band, and can put a level in DD-RSH-CAM too high in the gap by perhaps 0.2 eV."], "caution": "Some of these results are doubtful; see the notes after them.", "values": {"stable_charges": null, "transition_levels": null}, "structure": {"cell": {"a": 8.819, "b": 12.697, "c": 8.625, "beta": 114.23}, "sites": [["Ba", "4e", 0.0001, 0.1648, 0.0088], ["Ba", "4e", 0.2321, 0.5696, 0.2016], ["Ba", "4e", 0.4396, 0.2053, 0.821], ["Sn", "4e", 0.3354, 0.5062, 0.8616], ["P", "4e", 0.1664, 0.1322, 0.433], ["P", "4e", 0.2574, 0.6972, 0.8749], ["P", "4e", 0.3407, 0.0314, 0.0806]], "relaxed_in": "r²SCAN+rVV10", "starting_structure": "a calculated one from the Materials Project"}, "ground_state": {"method": "r²SCAN+rVV10", "program": "our DFT code", "energy_above_hull_meV_per_atom": 0, "magnetic_order": "none"}, "notes_on_the_results": {"notes": ["Charges from +3 to −1 were calculated, in a supercell of 56 atoms whose images lie 9.5 Å apart. There, at one mean-value k-point, away from Γ, VASP relaxed ten defect structures with PBEsol, and then, with r²SCAN+rVV10, the best at each charge that the defect held. A relaxation stops, often at its first step in the second functional, once it is predicted to gain under 4 meV more in the first or 8 meV in the second, and that gain is counted. One that runs out of steps may have up to 50 meV left. The size correction (after Kumagai and Oba) uses a static permittivity of 21 to 28 by axis. Of three sites it is on the one that is lowest at a charge of +1, by 0.04 and 0.16 eV in PBEsol. Its other charges were started only there, and on another site its levels may differ.", "VASP then ran DD-RSH-CAM on two of the defect's structures and on the perfect cell, with the atoms held. Those are the states that were stable in r²SCAN or might become so, and the hybrid hasn't tested any other charge. The valence-band top is the perfect cell's highest level, moved by r²SCAN's step from its k-point to the true top, and the gap of 1.5 eV is DD-RSH-CAM's by our DFT code. These values leave out spin–orbit coupling, which hardly changes the ground state's gap. DD-RSH-CAM's share of exact exchange falls from 100% at short range to 11% at long range, which is the inverse of the crystal's electronic permittivity, and is half way between at 0.4 Å.", "Its levels in DD-RSH-CAM aren't settled, since the exact exchange reaches too far for a supercell of this shape.", "Counting from the valence-band top, the study from r²SCAN+rVV10's energies, in HSE06's gap of 1.4 eV, has (+1/−1) unsettled at 1.12 eV. Not all of that study's levels are settled.", "These further numbers aren't settled. By DD-RSH-CAM's own states, at +1 and −1, (+1/−1) lies 0.24 eV below the conduction-band bottom.", "The remaining notes are on the crystal's structure and ground state.", "At its size, the gap in r²SCAN+rVV10 is typically 20 to 40% too narrow, by our tests, and can be under half the real one."], "on_the_method": {"known_error": "This sort of defect wasn't checked systematically, but donors' levels deeper than 0.1 eV were 0.4 eV from measured ones on average, and anion vacancies' 0.2 eV."}}, "run_times": {"this_property": ["Our DFT code, r²SCAN DFPT permittivity and Born charges with their ground state (28 atoms, 32 k-points, further k-points of its own for the field's response): 4.8 min on 16 vCPUs (AMD EPYC).", "Our DFT code, RPA@r²SCAN dielectric matrix at one q-point with its ground state (28 atoms, 1 k-point, 3,674 empty bands, 100 eV screening cutoff): 3.6 min on 16 vCPUs (AMD EPYC).", "Our DFT code, DD-RSH-CAM single point (28 atoms, 10 k-points): 3.4 min on 32 vCPUs (AMD EPYC).", "Our DFT code, DD-RSH-CAM's screened stand-in single point with band energies (28 atoms, 10 k-points, bands at 6 k-points): 6.6 min on 32 vCPUs (AMD EPYC).", "Our DFT code, r²SCAN single point (28 atoms, 12 k-points): 24 s on 4 vCPUs (AMD EPYC).", "Our DFT code, r²SCAN single point (28 atoms, 48 k-points): 22 s on 16 vCPUs (AMD EPYC).", "Our DFT code, r²SCAN single point with band energies, 3 runs (28 atoms, 12 k-points): from 11 s (bands at 10 k-points) to 31 s (bands at 49 k-points) on 16 vCPUs (AMD EPYC), summing to 57 s.", "Our DFT code, HSE06 single point with band energies (28 atoms, 10 k-points, bands at 6 k-points): 6.3 min on 32 vCPUs (AMD EPYC).", "Our DFT code, r²SCAN single point with band energies (28 atoms, 24 k-points, bands at 4 k-points): 14 s on 16 vCPUs (AMD EPYC).", "Our DFT code, r²SCAN DFPT Γ-point phonons, permittivity and Born charges with their ground state (28 atoms, 32 k-points, further k-points of its own for the field's response): 6.4 min on 16 vCPUs (AMD EPYC).", "pydefect, finite-size charge corrections, 29 runs: 2 to 5 s each on 4 vCPUs (AMD EPYC), summing to 81 s.", "Its runs, timed or not, include those on the perfect crystal, and the semilocal search for the defect's structures."]}}